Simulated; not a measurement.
{"formula": "DyAl3", "space_group": "R-3m", "property": "phonon spectrum", "method": {"name": "harmonic phonons by finite displacements in r²SCAN", "program": "Our DFT code for the forces and phonopy 4.13 for the interpolation, with our own scripts for the force constants and sums", "known_error": "In our tests on crystals that r²SCAN makes metals without moments, the entropy at 298 K was typically 2% from the measured one and at worst 13% too low (13 crystals), the highest optical frequency at Γ, without any longitudinal shift, typically 4% and at worst 14% (14), and the zone's boundary wasn't tested."}, "notes": ["The force constants are from frozen waves at 4 distinct wavevectors, on a superlattice that is at least 12 Å across.", "The electrons are smeared by 0.15 eV, which weakens any anomaly that comes from the Fermi surface.", "The sums over the modes are given whether or not the crystal survives to each temperature, and leave out anharmonicity, thermal expansion and the electrons' part.", "The sums also lack the part of the 4f electrons that are held in the core.", "The k-points can move a metal's low modes far: in our tests a denser mesh raised one by half in one metal, and made a large imaginary one real in another.", "An instability that the Fermi surface causes between the calculated wavevectors could be missed, as could a weak one to a uniform strain.", "The Debye temperature is that of a Debye spectrum with the same mean frequency, and can lie far from the usual one, which rests on the sound waves.", "The dispersion's lines are in the reciprocal axes of the conventional cell, and run from Γ up to the wave that doubles the primitive cell. A point with * is interpolated, which is least sure for the lowest branches, and can make a real mode imaginary.", "Wavevectors q are in the reciprocal axes of the conventional cell.", "Our tests of these vibrations against measurement had no crystal with a partly filled 4f shell in the core.", "The remaining notes are on the crystal's structure and ground state.", "Dy is calculated as trivalent, with its 4f electrons held in the core, so their moment and levels are left out. Its PAW file is pslibrary's, regenerated with an added f projector that was set by agreement with VASP."], "structure": {"cell": {"a": 6.154, "c": 21.04}, "sites": [["Dy", "3a", 0, 0, 0], ["Dy", "6c", 0, 0, 0.218], ["Al", "9e", 0.5, 0, 0], ["Al", "18h", 0.1468, 0.8532, 0.5564]], "relaxed_in": "r²SCAN", "starting_structure": "a calculated one from the Materials Project"}, "values": {"has_imaginary_modes": false, "highest_frequency_cm-1": 321, "optical_frequencies_at_gamma_cm-1": [95, 111, 111, 111, 111, 127, 150, 150, 160, 205, 205, 216, 216, 232, 232, 232, 234, 235, 240, 240, 248, 260, 260, 272, 281, 290, 290, 295, 295, 304, 305, 307, 307], "frequencies_at_zone_boundary_cm-1": {"q = (0, 1/2, 1)": [72, 85, 98, 104, 112, 113, 120, 120, 126, 161, 163, 168, 204, 204, 204, 207, 212, 216, 224, 226, 237, 252, 253, 254, 260, 267, 267, 277, 287, 290, 302, 304, 305, 306, 314, 314], "q = (1/2, 0, 1/2)": [78, 83, 95, 101, 105, 113, 120, 122, 129, 156, 157, 171, 188, 200, 213, 216, 217, 220, 228, 229, 229, 232, 246, 264, 267, 267, 270, 283, 286, 289, 295, 301, 308, 310, 319, 321], "q = (0, 0, 3/2)": [81, 81, 83, 83, 94, 106, 106, 110, 120, 158, 158, 169, 210, 210, 213, 213, 214, 214, 219, 224, 242, 249, 256, 261, 261, 263, 263, 274, 274, 299, 300, 300, 302, 309, 309, 311]}, "dispersion_cm-1": {"(ζ, 0, 0)": {"ζ = 0": [0, 0, 0, 95, 111, 111, 111, 111, 127, 150, 150, 160, 205, 205, 216, 216, 232, 232, 232, 234, 235, 240, 240, 248, 261, 261, 272, 281, 290, 290, 295, 295, 304, 305, 307, 307], "ζ = 3/4*": [66, 73, 95, 98, 105, 107, 110, 116, 122, 158, 161, 169, 204, 204, 211, 213, 215, 219, 223, 223, 240, 248, 250, 256, 262, 266, 271, 276, 279, 295, 300, 300, 305, 307, 312, 314], "ζ = 3/2": [72, 85, 98, 104, 112, 113, 120, 120, 126, 161, 163, 168, 204, 204, 204, 207, 212, 216, 224, 226, 237, 252, 253, 254, 260, 267, 267, 277, 287, 290, 302, 304, 305, 306, 314, 314]}, "(ζ, ζ, 0)": {"ζ = 0": [0, 0, 0, 95, 111, 111, 111, 111, 127, 150, 150, 160, 205, 205, 216, 216, 232, 232, 232, 234, 235, 240, 240, 248, 261, 261, 272, 281, 290, 290, 295, 295, 304, 305, 307, 307], "ζ = 1/3*": [70, 98, 104, 108, 109, 112, 117, 120, 122, 156, 164, 167, 198, 202, 209, 212, 213, 219, 223, 230, 231, 246, 246, 261, 263, 265, 271, 279, 288, 289, 299, 302, 306, 308, 317, 320], "ζ = 1/2": [72, 85, 98, 104, 112, 113, 120, 120, 126, 161, 163, 168, 204, 204, 204, 207, 212, 216, 224, 226, 237, 252, 253, 254, 260, 267, 267, 277, 287, 290, 302, 304, 305, 306, 314, 314]}, "(0, 0, ζ)": {"ζ = 0": [0, 0, 0, 95, 111, 111, 111, 111, 127, 150, 150, 160, 205, 205, 216, 216, 232, 232, 232, 234, 235, 240, 240, 248, 261, 261, 272, 281, 290, 290, 295, 295, 304, 305, 307, 307], "ζ = 3/4*": [45, 45, 63, 101, 105, 105, 108, 108, 124, 154, 154, 166, 207, 207, 215, 215, 220, 220, 227, 227, 239, 249, 251, 251, 261, 264, 264, 281, 281, 294, 299, 299, 301, 308, 308, 308], "ζ = 3/2": [81, 81, 83, 83, 94, 106, 106, 110, 120, 158, 158, 169, 210, 210, 213, 213, 214, 214, 219, 224, 242, 249, 256, 261, 261, 263, 263, 274, 274, 299, 300, 300, 302, 309, 309, 311]}}, "density_of_states": {"bin_width_cm-1": 20, "percent_of_modes": [0, 0, 1, 3, 5, 13, 4, 3, 5, 1, 14, 10, 8, 11, 9, 13, 0]}, "mean_frequency_cm-1": 211, "mean_frequency_by_element_cm-1": {"Dy": 120, "Al": 241}, "debye_temperature_of_the_mean_frequency_K": 405, "widest_gap_cm-1": 21, "branch_groups": [{"branches": 9, "range_cm-1": [0, 129], "kinetic_energy_percent": {"Dy": 86, "Al": 14}}, {"branches": 3, "range_cm-1": [150, 172], "kinetic_energy_percent": {"Al": 91}}, {"branches": 24, "range_cm-1": [188, 321], "kinetic_energy_percent": {"Al": 96}}], "zero_point_energy_meV_per_atom": 39.2, "vibrational_free_energy_meV_per_atom": {"50 K": 39, "100 K": 37, "200 K": 23, "298 K": -1, "600 K": -117, "1000 K": -329}, "vibrational_entropy_J_per_K_mol_atoms": {"50 K": 1.8, "100 K": 7.5, "200 K": 19.1, "298 K": 27.8, "600 K": 44.4, "1000 K": 56.9}, "isochoric_heat_capacity_J_per_K_mol_atoms": {"50 K": 4.4, "100 K": 12.6, "200 K": 20.4, "298 K": 22.7, "600 K": 24.4, "1000 K": 24.7}, "isochoric_specific_heat_at_298_K_J_per_g_K": 0.373, "mean_on_site_force_constant_N_per_m": {"Dy": 161, "Al": 98}, "rms_displacement_along_one_axis_at_298_K_Å": {"Dy": 0.068, "Al": 0.085}, "rms_displacement_along_one_axis_at_0_K_Å": {"Dy": 0.031, "Al": 0.053}, "rms_displacement_by_axis_at_298_K_Å": {"Dy": {"c": 0.071, "perpendicular to c": 0.066}, "Al": {"c": 0.08, "perpendicular to c": 0.087}}}, "ground_state": {"method": "r²SCAN", "program": "our DFT code", "energy_above_hull_meV_per_atom": 0, "magnetic_order_without_4f_moments": "none"}, "notes_on_the_results": {"notes": ["The zone's boundary is listed only where a wave doubles the cell. The softest mode there has 80% of its kinetic energy on Dy and 20% on Al, and moves the atoms mostly along c. Dy moves furthest."]}, "run_times": {"this_property": ["Our DFT code, r²SCAN single point (12 atoms, 8×8×8 k-mesh): 19 s on 4 vCPUs (Intel Xeon).", "Our DFT code, r²SCAN single point, 40 runs: from 24 s (12 atoms, 8×8×8 k-mesh) to 1.8 min (24 atoms, 256 k-points) on 16 vCPUs, summing to 40 min.", "phonopy, phonon spectrum and thermal properties from given force constants (12 atoms): 2 s on 4 vCPUs (AMD EPYC).", "phonopy, phonon density of states from given force constants (12 atoms): 2 s on 4 vCPUs (AMD EPYC).", "phonopy, phonon dispersion from given force constants (12 atoms): 1 s on 4 vCPUs (AMD EPYC).", "Together these used 11 vCPU-hours."]}}